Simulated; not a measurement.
{"formula": "Y2FeC", "space_group": "Immm", "property": "magnetic ground state among collinear orders", "method": {"name": "r²SCAN+rVV10", "program": "dft", "known_error": "On metals of V to Ni other than oxides and halides in our tests, it told rightly whether a magnet has a net moment or is an antiferromagnet in 82 of 96, made strong magnets' net moments 14% too large on average, and gave moments to 13 of 22 that have no magnetic order. Its competing phases and elements may have used any of our builds. Put on one zero, their energies agreed within 0.13 meV per atom in nine of ten, but about one magnetic run in fifty ended in another state."}, "notes": ["The moments are spins alone, and a site's is that within a sphere whose radius is about 0.4 of its atom's shortest bond.", "r²SCAN puts the magnetic metals Cr, Fe and Co too low in energy beside many of their compounds, so one that has been made can seem unstable, most of all where that element is among its competing phases.", "Plain r²SCAN's moments in the antiferromagnetic metals that we tested were about right where the measured ones are large, but 1 to 2 μB too high where those are about 2 μB or less. Plain r²SCAN also gives moments, small or large, to many metals that have no magnetic order."], "caution": "Some of these results are doubtful; see the notes after them.", "structure": {"cell": {"a": 3.543, "b": 3.723, "c": 12.819}, "sites": [["Y", "4i", 0, 0, 0.3688], ["Fe", "2a", 0, 0, 0], ["C", "2d", 0.5, 0, 0.5]], "relaxed_in": "r²SCAN+rVV10", "starting_structure": "a calculated one from the Alexandria database"}, "values": {"magnetic_order": "antiferromagnetic", "kind_of_order_is_decided_in_this_method": true, "net_moment_μB_per_formula_unit": 0.0, "site_moments_μB": {"Fe": [2.06, -2.06]}, "list_of_orders": [{"order": "the ground state's order (spins opposed in none of the Fe–Fe pairs at 3.55 Å, all at 3.71 Å and half at 6.86 Å)", "energy_meV_per_magnetic_atom": -185}, {"order": "spins opposed in half of the Fe–Fe pairs at 3.55 Å, all at 3.71 Å and half at 6.86 Å", "energy_meV_per_magnetic_atom": -157}, {"order": "spins opposed in all of the Fe–Fe pairs at 3.55 Å, all at 3.71 Å and half at 6.86 Å", "energy_meV_per_magnetic_atom": -128}, {"order": "parallel spins", "energy_meV_per_magnetic_atom": 0}]}, "ground_state": {"method": "r²SCAN+rVV10", "program": "dft", "energy_above_hull_meV_per_atom": 55}, "notes_on_the_results": {"notes": ["By their coarse meshes of k-points, the list's energies can be several meV off.", "Spins are parallel out to 3.54 Å, and opposed in all of the Fe–Fe pairs at 3.72 Å and in all at 5.14 Å. The spins form alternating (011) layers, 3.6 Å apart.", "This is the lowest state found from 11 collinear starts. The list's distances and energies, per Fe, are from rougher runs with fewer k-points, on the structure relaxed from parallel spins. With the two compared states relaxed and with the full k-points, this state lies 188 meV per Fe below parallel spins. The list leaves out further states, from +92 up."]}}